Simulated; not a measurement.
{"formula": "SrBiSb", "space_group": "Cmcm", "property": "plasma frequency and Fermi velocity", "method": {"name": "r²SCAN+rVV10", "program": "The DFT code and BoltzTraP2 26.3.1", "known_error": "In our tests on 28 metals, its plasma frequencies missed the measured ones by 13% in the median and were mostly too high, most of all in the magnets Fe and FeSn, at 1.7 and 2.6 times the measured."}, "notes": ["The sums over the Fermi surface are at 300 K, without spin–orbit coupling. The plasma frequency is Drude's, unscreened. All electrons are taken to have one mean free path λ, which isn't calculated. Correlations that make electrons heavier are left out."], "caution": "Some of these results are doubtful; see the notes after them.", "values": {"plasma_frequency_eV": 4.47, "rms_fermi_velocity_1e5_m_per_s": 8.95, "resistivity_times_mean_free_path_1e-16_ohm_m2": 26.5, "lowest_plasma_frequency_eV": 1.22, "highest_plasma_frequency_eV": 5.67, "resistivity_times_mean_free_path_along_best_axis_1e-16_ohm_m2": 18.8, "resistivity_times_mean_free_path_along_worst_axis_1e-16_ohm_m2": 143}, "structure": {"cell": {"a": 4.864, "b": 17.984, "c": 4.42}, "sites": [["Sr", "4c", 0, 0.1019, 0.25], ["Bi", "4c", 0, 0.7414, 0.25], ["Sb", "4c", 0, 0.4446, 0.25]], "relaxed_in": "r²SCAN+rVV10", "starting_structure": "a calculated one from the Alexandria database"}, "ground_state": {"method": "r²SCAN+rVV10", "program": "dft", "energy_above_hull_meV_per_atom": 8, "magnetic_order": "none"}, "notes_on_the_results": {"notes": ["The plasma frequency is 5.67 eV along a, 5.11 along c and 1.22 along b, with a root mean square of 4.47. On their own k-mesh, these sums have 0.31 states per eV and atom at the Fermi level.", "The resistivity times λ is 18.8 × 10⁻¹⁶ Ω m² along a, 18.9 along c and 143 along b, with a harmonic mean of 26.5.", "These figures aren't quite converged: between the two densest k-meshes that were used, the lowest, the middle and the highest plasma frequency differ by 0.04, 0.27 and 0.17 eV, and their root mean square by 4%.", "A check of the slopes at some points suggests that the interpolation makes the plasma frequency about 6% too low.", "The remaining notes are on the crystal's structure and ground state.", "Spin–orbit coupling takes the ground state's density of states at the Fermi level from 0.24 to 0.30 per eV per atom."]}, "run_times": {"this_property": ["r²SCAN+rVV10 single point with band energies, 15 runs (6 atoms, 280 k-points): from 7 s (bands at 79 k-points) to 31 s (bands at 2,320 k-points) on 16 vCPUs (AMD EPYC), summing to 4.7 min.", "BoltzTraP2, band interpolation and Boltzmann transport, 4 runs (6 atoms): from 4 s (4 bands, 79 irreducible k-points) to 15 s (5 bands, 1,260 irreducible k-points) on 4 vCPUs (AMD EPYC), summing to 35 s.", "BoltzTraP2, band interpolation and Boltzmann transport, 2 runs (6 atoms, 5 bands): 40 s (3,326 irreducible k-points) and 5.2 min (9,280 irreducible k-points) on 32 vCPUs (AMD EPYC).", "Together these used 4.4 vCPU-hours."]}}